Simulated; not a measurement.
{"formula": "TlNbB2O6", "space_group": "Pna2_1", "property": "relaxed structure and formation energy", "method": {"name": "r²SCAN", "program": "our DFT code", "known_error": "On oxides and halides in our tests, it missed measured formation enthalpies by 0.07 eV per atom and volumes by 1% on average. Its competing phases and elements may have used one too. Put on one zero, their energies agreed within 0.13 meV per atom in nine of ten, but about one magnetic run in fifty ended in another state."}, "notes": ["A learned potential took the relaxation's first steps, and DFT finished it. No distortion of lower symmetry was looked for, except any that an order of spins or orbitals brings, so the crystal may be unstable against one.", "The values with spin–orbit coupling rest on a further run, with no atom moved. All the others leave it out. In our tests on six compounds, our DFT code and VASP differed by 0.01 eV per atom on average in the coupling's effect on the formation energy.", "The hull is built from a list of measured and predicted phases of these elements, in the same method. Most of those were relaxed by a learned potential and then loosely by DFT, which in a few left the potential's cell as it was.", "In our tests the cohesive energies of 22 transition metals missed by 0.4 eV per atom on average, and a compound carries its elements' errors in proportion.", "Without spin–orbit coupling, which lowers free atoms of Tl, Pb, Bi and Po, the cohesive energy is too high.", "A label such as B1 counts that element's sites, in the structure's order.", "Our list of phases has no other structure of this formula, so none was compared.", "In a wide-gap oxide of Ti, V, Nb, Ta, Mo or W, the gap in r²SCAN is typically 0 to 15% below the measured edge of absorption, by our tests.", "With spin–orbit coupling a gap in r²SCAN is usually too narrow, so it needn't be nearer the real one than the gap without."], "caution": "Some of these results are doubtful; see the notes after them.", "values": {"formation_energy_eV_per_atom": -2.479, "energy_above_hull_meV_per_atom": 0, "cohesive_energy_eV_per_atom": 6.27, "band_gap_eV": 3.91, "gap_is_direct": false, "least_direct_gap_eV": 4.04, "density_g_per_cm3": 5.03, "volume_Å3_per_atom": 13.7, "magnetic_order": "none", "formation_energy_with_spin_orbit_eV_per_atom": -2.46, "band_gap_with_spin_orbit_eV": 3.8, "least_direct_gap_with_spin_orbit_eV": 3.93, "dimensions_of_bonding": 3, "is_polar": true, "nearest_neighbours_Å": {"B–O": 1.35, "Nb–O": 1.79, "Tl–O": 2.72}, "neighbours": {"Tl": "5 O at 2.72 to 3.08 Å [4 more O at 3.31 to 3.41 Å]", "Nb": "6 O at 1.79 to 2.20 Å [NbO₆ octahedron, uneven bonds, angles 83 to 98°]", "B1 and B2": "3 O at 1.35 to 1.40 Å", "O1": "2 Nb at 1.79 and 2.20 Å (155° apart)", "O2 and O3": "1 B at 1.35 to 1.36 Å, 1 Nb at 1.97 to 2.01 Å (B–O–Nb 131 to 154°) and 1 Tl at 2.72 to 2.96 Å", "O4": "2 B at 1.39 and 1.40 Å (125° apart) and 1 Tl at 2.94 Å", "O5": "1 B at 1.35 Å and 1 Nb at 1.94 Å (B–O–Nb 163°)", "O6": "1 B at 1.36 Å, 1 Nb at 2.05 Å (B–O–Nb 132°) and 2 Tl at 2.99 and 3.08 Å"}, "shortest_distances_of_other_pairs_Å": {"Tl–B": 3.34, "Tl–Nb": 3.9, "Nb–Nb": 3.9, "Tl–Tl": 3.9}, "lowest_mixture_of_other_formulas": [{"formula": "Tl2B4O7", "space_group": "P-1", "share_of_atoms": 0.433, "formation_energy_eV_per_atom": -2.235, "structure_is_from": "the Materials Project"}, {"formula": "NbBO4", "space_group": "I4_1/amd", "share_of_atoms": 0.4, "formation_energy_eV_per_atom": -2.798, "structure_is_from": "the Materials Project"}, {"formula": "TlNbO3", "space_group": "Cc", "share_of_atoms": 0.167, "formation_energy_eV_per_atom": -2.325, "structure_is_from": "the Materials Project"}], "energy_above_that_mixture_meV_per_atom": -4}, "measured": ["Measured at an unlisted temperature: a = 7.820 Å, b = 7.400 Å and c = 9.460 Å (Gasperin, Acta Crystallographica B, 1974; COD 1001024). The relaxed volume is 0.1% larger. In the measured cell, the relaxed fractional coordinates put every atom within 0.09 Å of its measured place.", "Measured: volume 13.69 Å³/atom (diffraction)."], "structure": {"cell": {"a": 7.796, "b": 7.427, "c": 9.462}, "sites": [["Tl", "4a", -0.0071, 0.236, 0], ["Nb", "4a", 0.1622, 0.2613, 0.3869], ["B", "4a", 0.2128, 0.9212, 0.1742], ["B", "4a", 0.2361, 0.0925, 0.6769], ["O", "4a", 0.0633, 0.692, 0.8874], ["O", "4a", 0.1479, 0.0607, 0.2508], ["O", "4a", 0.1551, 0.0896, 0.5504], ["O", "4a", 0.2149, 0.7534, 0.2411], ["O", "4a", 0.2278, 0.4374, 0.2447], ["O", "4a", 0.2321, 0.4423, 0.5394]], "relaxed_in": "r²SCAN", "before_relaxation": {"source": "a measured one from the Crystallography Open Database", "space_group": "Pna2_1", "cell": {"a": 7.82, "b": 7.4, "c": 9.46}, "sites": [["Tl", "4a", 0.0008, 0.2433, 0], ["Nb", "4a", 0.1617, 0.2598, 0.3848], ["B", "4a", 0.212, 0.911, 0.169], ["B", "4a", 0.234, 0.089, 0.675], ["O", "4a", 0.058, 0.692, 0.889], ["O", "4a", 0.144, 0.059, 0.244], ["O", "4a", 0.156, 0.086, 0.548], ["O", "4a", 0.212, 0.753, 0.235], ["O", "4a", 0.228, 0.439, 0.24], ["O", "4a", 0.23, 0.434, 0.535]]}}, "notes_on_the_results": {"notes": ["Through its 5 O, Tl shares an edge with 1 B, and corners with 2 Tl (Tl–O–Tl 80°), 4 Nb and 4 B. Through its 6 O, Nb shares corners with 4 Tl, 2 Nb (Nb–O–Nb 155°) and 4 B. Through its 3 O, B1 shares an edge with 1 Tl, and corners with 2 Tl, 2 Nb and 1 B (B–O–B 125°). Through its 3 O, B2 shares corners with 2 Tl, 2 Nb and 1 B (B–O–B 125°).", "The formation energy is relative to hcp Tl, bcc Nb, α-rhombohedral B and O₂ molecules.", "The relaxed crystal is itself among the listed phases, one from the Materials Project, and the Materials Project or the COD lists a sample in its space group.", "No moments survive from a start with parallel spins.", "The band gap is indirect, from the zone-boundary point k = (0, 0.5, 0.5) to Γ. The least direct gap lies at Γ. Here k is in the reciprocal axes of the conventional cell.", "Its band edges weren't searched for again with spin–orbit coupling, so its gap with that may be too wide."]}, "run_times": {"relaxation_and_ground_state": ["The learned potential PET-MAD, first guess at the structure, which DFT may not use (40 atoms): 11 s on 4 vCPUs (Intel Xeon).", "Our DFT code, r²SCAN single point, 2 runs (40 atoms, 3×3×3 k-mesh): 30 s and 53 s (spin-polarised) on 4 vCPUs.", "Our DFT code, r²SCAN relaxation, 2 runs (40 atoms): 74 s (3×3×3 k-mesh, 8 steps) and 2.8 min (72 k-points, 2 steps) on 4 vCPUs (Intel Xeon).", "Our DFT code, r²SCAN single point with band energies (40 atoms, 3×3×3 k-mesh, bands at 43 k-points): 4 s on one H100 GPU.", "Our DFT code, r²SCAN single point with band energies (40 atoms, 3×3×3 k-mesh, bands at 15 k-points): 40 s on 4 vCPUs (Intel Xeon 6975P-C).", "Our DFT code, r²SCAN+SOC single point with band energies (40 atoms, 3×3×3 k-mesh, bands at 14 k-points): 63 s on 16 vCPUs (Intel Xeon).", "Together these used 42 vCPU-minutes and 4 s of an H100."]}}